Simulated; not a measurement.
{"formula": "BiInS3", "space_group": "P2_1/m", "property": "dielectric response", "method": {"name": "r²SCAN perturbation theory for the field, and r²SCAN+rVV10 finite displacements for the vibrations, at 0 K", "program": "dft", "known_error": "In our tests of r²SCAN on salts of Pb or Bi, without spin–orbit coupling, the static permittivity was typically 17% from the measured one and up to 68% (12 crystals), and no electronic permittivity under 10 was compared with a measurement."}, "notes": ["The indices and the reflectance, at normal incidence, hold well below the gap and above the vibrations, and the polarisability is by Clausius and Mossotti's relation. A single permittivity is a mean over directions, and the single index and the reflectance follow from the mean electronic permittivity. The principal indices are listed lowest first, and the birefringence is their spread.", "Tensors have x along a and y in the plane of a and b, and a Born tensor is that of the atom at its site's listed position, with a row for each direction of the field. An element's sites are numbered in the structure's order.", "The listed frequencies are harmonic, at Γ and transverse, with each degenerate set given once. Stability away from Γ wasn't calculated.", "The remaining notes are on the crystal's structure and ground state.", "Without spin–orbit coupling, the gap in r²SCAN+rVV10 of a compound of Pb, Bi or Po can be far wider than the real one, as it is in PbTe and Bi₂Te₃.", "With spin–orbit coupling a gap in r²SCAN+rVV10 is usually too narrow, so it needn't be nearer the real one than the gap without."], "caution": "The crystal's structure or ground state is in some doubt; see the notes after the results.", "structure": {"cell": {"a": 6.535, "b": 3.887, "c": 9.791, "beta": 92.66}, "sites": [["Bi", "2e", 0.1092, 0.25, 0.3512], ["In", "2e", 0.7436, 0.25, 0.9946], ["S", "2e", 0.0713, 0.25, 0.851], ["S", "2e", 0.4269, 0.25, 0.1474], ["S", "2e", 0.748, 0.25, 0.4799]], "relaxed_in": "r²SCAN+rVV10", "starting_structure": "a calculated one from the Materials Project"}, "values": {"static_permittivity": 35.0, "electronic_permittivity": 8.96, "ionic_permittivity": 26.1, "refractive_index": 2.99, "principal_refractive_indices": [2.666, 3.089, 3.199], "birefringence": 0.533, "reflectance_below_the_gap": 0.249, "electronic_polarisability_Å3_per_formula_unit": 21.5, "static_permittivity_tensor": [[17.4, 0, -9.8], [0, 43.8, 0], [-9.8, 0, 43.9]], "electronic_permittivity_tensor": [[7.62, 0, -1.16], [0, 9.54, 0], [-1.16, 0, 9.71]], "born_charges_e": [{"site": "Bi", "mean": 4.67, "tensor": [[2.74, 0, -1.15], [0, 5.49, 0], [-1.44, 0, 5.78]]}, {"site": "In", "mean": 3.94, "tensor": [[4.08, 0, -0.28], [0, 4.32, 0], [-0.13, 0, 3.41]]}, {"site": "S1", "mean": -3.24, "tensor": [[-2.08, 0, -0.67], [0, -4.21, 0], [-0.56, 0, -3.41]]}, {"site": "S2", "mean": -2.79, "tensor": [[-3.36, 0, 1.49], [0, -2.11, 0], [1.15, 0, -2.89]]}, {"site": "S3", "mean": -2.59, "tensor": [[-1.37, 0, 0.61], [0, -3.49, 0], [0.98, 0, -2.9]]}], "infrared_active_frequencies_cm-1": [50, 63, 78, 124, 176, 190, 191, 208, 219, 252, 277, 292], "permittivity_that_each_adds": [1.21, 3.66, 4.68, 9.12, 3.0, 1.05, 2.0, 1.06, 0.03, 0.2, 0.0, 0.05], "other_optical_frequencies_cm-1": [41, 56, 76, 77, 103, 123, 154, 179, 209, 215, 240, 241, 271, 274, 309], "highest_polar_longitudinal_frequency_cm-1": 307}, "ground_state": {"method": "r²SCAN+rVV10", "program": "dft", "energy_above_hull_meV_per_atom": 29, "magnetic_order": "none"}, "notes_on_the_results": {"notes": ["Of the 26.1 that the ions add to the mean permittivity, 9.12 comes from the vibration at 124 cm⁻¹ (kinetic energy 87% S), 4.68 from that at 78 cm⁻¹ (40% Bi, 31% In and 29% S) and 3.66 from that at 63 cm⁻¹ (41% In, 39% Bi and 19% S). The lowest vibration that adds 0.1 or more is at 50 cm⁻¹ (43% In, 40% Bi and 17% S), and adds 1.21. The polar vibrations' mean frequency, weighted by what each adds and taken over inverse squares, is 94 cm⁻¹.", "The lowest optical vibration's kinetic energy is 81% Bi, and the highest one's 97% S.", "The structure's symmetry forbids piezoelectricity.", "The remaining notes are on the crystal's structure and ground state.", "The crystal lies 29 meV per atom above another structure of this formula, one built by analogy with a form of InSbS₃, in space group Pnma."]}, "run_times": {"this_property": ["r²SCAN+rVV10 finite-difference Γ-point phonons with their ground state (10 atoms, 60 k-points): 56 s on 16 vCPUs (AMD EPYC).", "r²SCAN DFPT permittivity and Born charges with their ground state (10 atoms, 60 k-points, further k-points of its own for the field's response): 39 s on 16 vCPUs (AMD EPYC).", "Together these used 25 vCPU-minutes."]}}